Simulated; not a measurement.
{"formula": "HfFe2Si2", "space_group": "I4/mmm", "property": "band gap", "method": {"name": "HSE06, without phonons or spin–orbit coupling", "program": "dft", "known_error": "In our tests HSE06 closed several narrow gaps, of up to 0.3 eV, and an optical one of 0.75 eV. A zero can also be false where the real crystal has a lower symmetry."}, "notes": ["The remaining notes are on the crystal's structure and ground state.", "r²SCAN puts the magnetic metals Cr, Fe and Co too low in energy beside many of their compounds, so one that has been made can seem unstable, most of all where that element is among its competing phases.", "r²SCAN can give a metal moments that are too large, or that the real one lacks, and can choose the wrong order."], "caution": "The crystal's structure or ground state is in some doubt; see the notes after the results.", "structure": {"cell": {"a": 3.646, "c": 10.54}, "sites": [["Hf", "2a", 0, 0, 0], ["Fe", "4d", 0, 0.5, 0.25], ["Si", "4e", 0, 0, 0.3919]], "relaxed_in": "r²SCAN", "starting_structure": "a calculated one from the Open Quantum Materials Database"}, "values": {"band_gap_eV": 0.0}, "ground_state": {"method": "r²SCAN", "program": "dft", "energy_above_hull_meV_per_atom": 40, "band_gap_eV": 0.0, "band_gap_with_spin_orbit_eV": 0.0, "magnetic_order": "antiferromagnetic"}, "notes_on_the_results": {"notes": ["The remaining notes are on the crystal's structure and ground state.", "The crystal's relaxation moved far from the starting structure.", "The crystal lies 40 meV per atom above another structure of this formula, one from the Materials Project in space group Pbcm."]}, "run_times": {"this_property": ["HSE06 single point with band energies (10 atoms, 128 k-points, bands at 8 k-points, spin-polarised): 43 s on 16 vCPUs (AMD EPYC).", "HSE06 single point (10 atoms, 128 k-points, spin-polarised): 35 s on 16 vCPUs (AMD EPYC).", "Together these used 21 vCPU-minutes."]}}